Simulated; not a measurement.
{"step": "Co(CO)3(NO)* → Co(CO)3* + NO*", "covered_by": "N*, 6 in the cell, or 5.4 a nm²", "face": "CoSi₂(111)", "about": "Part of a network of reactions for the thermal atomic layer deposition of CoSi2 on itself. The slab was cut from the crystal at rev-vdW-DF2's lattice (a = 5.349 Å), and is 10.7 Å thick, with its lowest 50% of atoms held and Si outermost. In rev-vdW-DF2 it had the lowest surface energy of 18 endings of 9 low-index faces that aren't polar, each in its smallest cell, at chemical potentials midway between those of the film's equilibria with its two neighbouring solids. In rev-vdW-DF2's tests of this slab with Cl, CO and an adatom, a finer k-mesh than the energies' moved an energy of adsorption by up to 0.02 eV (1.6%), a wider cell (where the site was the same) by 0.01 eV (1.2%), and more held layers by 0.09 eV (7.5%), where the percentages are of those energies' mean size.", "method": "Plane-wave PAW DFT in our DFT code. rev-vdW-DF2 made the structures and vibrations, from starts that learned potentials proposed, and r²SCAN+rVV10, optB88-vdW and RPBE are single points on those structures. optB88-vdW is close kin to rev-vdW-DF2, so their agreement shows little. RPBE has no dispersion, so it binds large fragments too weakly, to the slab and to each other. A star marks what is adsorbed. Energies are electronic, with no zero-point energy unless they say so. PET-MAD ran with D3 dispersion. The slab is Co36Si72, with its lowest 54 atoms held, in a cell of 1.12 nm² by 27.5 Å, with a dipole correction. Its k-mesh is 2×2 shifted for structures and 3×3 shifted for energies, which are extrapolated from a Gaussian smearing of 0.2 eV. Each energy had a search for lower electronic states. rev-vdW-DF2's also tested for a magnet, and the other methods have spin only where it found one. In a bond or a structure the slab's atoms are marked (s) and the layer's (l), and z is from the slab's highest atom under the layer alone. Atoms count as bonded within 1.22 times the sum of their covalent radii plus 0.1 Å, and hollows of different stacking aren't told apart. Wavenumbers are with the slab held still, so by the reduced mass the stretch of a bond to one of its atoms is too low, by up to about half where that atom is much the lighter. The layer is held still too, so the stretch of a heavy atom's bond to one of its light atoms can be several times too low. The layer's copies are spectators, and whatever the equation names is added to them. Every structure has that same count, which stay whole on the slab but are arranged anew, and its energy is taken against the layer alone, as its own search arranged it, which needn't be the lowest way. What is added can squeeze the spectators into the rest of a small cell, which can cost more than on a wide face at this coverage. Only a metal atom that is added, bare or in a complex, may bond to spectators, and not if one of its ligands is their like. Any other bond to one counts as another species, and so as another step. Whether such a layer would form, or last at a process's temperature, isn't tested here. Each reactant and product is at its lowest found, in a cell of its own with the whole layer. But Co(CO)3(NO)* was sought by landing the free molecule, so a lower form may lie behind a barrier. A path may pass through such a form, and the values still count from the given one.", "the_layer_alone_in_rev-vdW-DF2": {"copies_by_their_bonds": {"N to 1 Co and 2 Si": 4, "N to 2 Co and 2 Si": 1, "N to 1 Co and 3 Si": 1}, "copies_under_a_slab_atom": 1, "it_rebuilds_the_face": "It moves atoms of the slab by up to about 1.5 Å."}, "search": "The learned potential PET-MAD began 18 scans and 40 guesses with the bonds half made, tried tops in 48 further arrangements of the spectators, and refined the lowest. DFT tried 3 of its lowest paths, and a lower one may exist. Moves between sites, of the spectators too, are taken to be faster than the step.", "known_errors": ["Against 15 barriers of small molecules on Ru, Rh, Ir and NiAl, derived from measurements (three are those of functionals that match molecular beams, one of them RPBE), the mean absolute error was 0.41 eV (46% of the mean size) in rev-vdW-DF2, 0.50 (55%) in r²SCAN+rVV10, 0.35 (39%) in optB88-vdW and 0.16 (18%) in RPBE. On average rev-vdW-DF2 put the 7 from the gas 0.56 eV (77%) too low, the 5 splittings on the surface 0.29 eV (31%) too low and the 3 recombinations 0.28 eV (22%) too high. In rev-vdW-DF2, 29 differences between them of over 0.2 eV (0.87 on average) were 58% off, and 86% had the right sign. So rev-vdW-DF2 missed our pass mark (0.2 eV and 25%, with differences under 50% off and 85% right in sign). RPBE met it. Trends between faces are barely tested. No measured case had a halogen, a precursor or a large ligand, or was on Mo or a silicide.", "In all 26 whole reactions that were checked against tabulated enthalpies (of metal halides, carbonyls and RuO₄), all four methods put the way from the gaseous precursor to the film too far uphill, by a mean 1.6 to 1.9 eV a molecule (47% to 57% of the mean size). Their spread doesn't show this error, and how it's shared among the steps is unknown.", "That check is of clean faces. Among spectators only two values were checked, water's binding among O on Ru and CO's barrier to burning among O on Rh (with 0.44 of a layer, against the measured 0.5), and the mean absolute error was 0.18 eV (20% of the mean size) in rev-vdW-DF2, 0.33 (37%) in r²SCAN+rVV10, 0.18 (21%) in optB88-vdW and 0.27 (30%) in RPBE. These are too few for a pass.", "A lower arrangement may exist. A fragment that is no step's reactant has seldom had such a start.", "Of 161 random states and tops on covered faces, a search twice as long from another seed found one lower by over 0.1 eV for 29 (18%), by 1.12 eV at most, and only a higher one for 25. It found one for 1 of the 2 that had none.", "In 14 random cases with no spin in the narrower cells, VASP's r²SCAN+rVV10 gave the saddles' heights over their two ends within 0.008 eV of this program's on average (1.0% of their mean size), and 0.04 eV at worst."], "outcome": "The top is a saddle that was converged on DFT's forces, with a negative curvature along its mode. DFT relaxations from its two sides gave the structures before and after it. Those could stop at 0.05 eV/Å, so either may be a shelf and no true minimum.", "top_above_the_reactants_eV": {"covered": {"rev-vdW-DF2": 0.66, "r²SCAN+rVV10": 0.61, "optB88-vdW": 0.85, "RPBE": 1.03, "range": "0.42 eV, 53% of their mean size (0.24 eV without RPBE)"}}, "top_above_the_free_molecule_eV": {"covered": {"rev-vdW-DF2": -0.98, "r²SCAN+rVV10": -1.42, "optB88-vdW": -1.11, "RPBE": 0.86, "range": "2.28 eV, 209% of their mean size (0.44 eV without RPBE)", "signs": "differ, but only by RPBE's"}}, "top_above_the_products_eV": {"covered": {"rev-vdW-DF2": 2.07, "r²SCAN+rVV10": 2.19, "optB88-vdW": 2.05, "RPBE": 2.27, "range": "0.22 eV, 10% of their mean size (0.14 eV without RPBE)"}}, "reaction_energy_eV": {"covered": {"r²SCAN+rVV10": -1.58, "optB88-vdW": -1.2, "RPBE": -1.24, "signs": "agree"}}, "entrance": "PET-MAD pressed the molecule through the layer onto the slab and lifted it off in several ways, and DFT relaxed only the highest point of the lowest one or two, with the height of its centre held and springs that keep its bonds from stretching far, which can raise it. A point whose layer then moved by over 0.8 Å is passed over, so the easiest way in may be lower. It lay 3.8 Å from the slab, and at -0.26 eV against the free molecule in rev-vdW-DF2. So no clear barrier over the gas was seen, but the potential may hide one further in. The layer moved by up to 0.3 Å in that relaxation, so a point further in may lie higher.", "rates": {"about": "By transition-state theory, at kT/h over the highest in free energy of the top and the two sides, with no tunnelling, diffusion or count of equivalent paths. Where two fragments meet, a constant is per site, and is to be multiplied by both coverages. The adsorbate's atoms vibrate harmonically on a rigid slab, with imaginary modes and those under 50 cm⁻¹ raised to that, which understates the entropy of what is loosely bound. They leave out the layer's own vibrations and the entropy of its arrangements.", "°C": [200, 300, 400], "forward": {"rev-vdW-DF2_zero_point_change_to_the_top_eV": -0.03, "rev-vdW-DF2_prefactor_over_the_top_at_300_°C_per_s": "1.2e+12", "log10_rate_constant_per_s": {"rev-vdW-DF2": [5.5, 6.6, 7.4], "r²SCAN+rVV10": [6.0, 7.0, 7.8], "optB88-vdW": [3.3, 4.9, 5.9], "RPBE": [1.4, 3.3, 4.6], "range": [4.6, 3.7, 3.2], "range_without_RPBE": [2.7, 2.1, 1.9]}}, "backward": {"rev-vdW-DF2_zero_point_change_to_the_top_eV": -0.04, "rev-vdW-DF2_prefactor_over_the_top_at_300_°C_per_s": "2.1e+12", "log10_rate_constant_per_s": {"rev-vdW-DF2": [-9.3, -5.5, -2.9], "r²SCAN+rVV10": [-10.6, -6.6, -3.8], "optB88-vdW": [-9.2, -5.4, -2.8], "RPBE": [-11.5, -7.3, -4.4], "range": [2.3, 1.9, 1.6], "range_without_RPBE": [1.4, 1.2, 1.0]}}, "from_the_gas": {"about": "Of an ideal gas that is trapped at every collision, and then either leaves or takes this step, on 15 sites a nm². It assumes a free way to where the path begins, which may be a ready hole in the layer, so the real chance may be orders of magnitude lower.", "collisions_per_site_and_s_at_10_Pa": [6100.0, 5600.0, 5100.0], "log10_chance_per_collision_if_the_way_in_is_free": {"rev-vdW-DF2": [0.0, 0.0, -0.1], "r²SCAN+rVV10": [0.0, 0.0, 0.0], "optB88-vdW": [0.0, 0.0, 0.0], "RPBE": [-16.2, -14.5, -13.3], "range": [16.2, 14.5, 13.3], "range_without_RPBE": [0.0, 0.0, 0.1]}}}, "in_rev-vdW-DF2": {"apart": {"Co(CO)3(NO)*": "Co to 1 Si; N to 1 Si; O to 1 Si", "Co(CO)3*": "Co to 1 Co and 3 Si", "NO*": "N to 1 Co and 2 Si; O to 1 Si"}, "along_the_path": {"before": {"eV_against_the_top_on_the_structures_mesh": -0.05, "parting_Co1–N8_Å": 2.15, "bonded": "Co to 1 Si; C to 1 Co; N to 1 Co and 1 Si; O to 1 Si"}, "top": {"eV_against_the_top_on_the_structures_mesh": 0.0, "parting_Co1–N8_Å": 2.5, "bonded": "Co to 1 Co and 1 Si; C to 1 Co; O to 1 Si (×2); N to 1 Co and 1 Si"}, "after": {"eV_against_the_top_on_the_structures_mesh": -0.48, "parting_Co1–N8_Å": 3.4, "bonded": "Co to 1 Co and 1 Si; C to 1 Co; O to 1 Si (×2); N to 1 Co and 1 Si; Co to a spectator's N"}}, "at_the_top": {"bonds_to_the_slab_Å": {"Co1–Si(s)": [2.22], "Co1–Co(s)": [2.66], "C2–Co(s)": [1.92], "O3–Si(s)": [2.23], "N8–Si(s)": [1.83], "N8–Co(s)": [1.99], "O9–Si(s)": [1.72]}, "own_bonds_Å": {"Co1–C2": 1.84, "C2–O3": 1.22, "Co1–C4": 1.75, "C4–O5": 1.15, "Co1–C6": 1.83, "C6–O7": 1.15, "N8–O9": 1.48}, "bader_charge_e": -2.15, "bader_charges_e": {"Co1": 0.5, "C2": 0.66, "O3": -1.17, "C4": 0.94, "O5": -1.11, "C6": 0.99, "O7": -1.1, "N8": -0.92, "O9": -0.93}, "work_function_eV": {"the_layer_alone": 5.1, "with_it": 5.24}, "wavenumbers_cm-1": "26 42 58 69 75 95 154 193 204 261 306 354 382 387 415 437 459 483 488 501 540 588 606 744 1582 1994 2048", "to_the_nearest_spectators_Å": ["C2–N(l) 2.62", "Co1–N(l) 2.83", "N8–N(l) 3.06"], "structure_Å": "Co1 0.00 0.00 0.91; C2 1.81 -0.19 0.62; O3 2.81 -0.64 1.14; C4 -0.43 -1.54 1.62; O5 -0.65 -2.55 2.13; C6 0.09 1.25 2.24; O7 0.15 2.00 3.10; N8 -2.41 0.27 0.29; O9 -2.60 1.70 0.60; Co(s) 1.60 0.57 -1.14; Si(s) -0.15 -0.84 -1.14; Si(s) 4.40 -0.66 -0.42; Co(s) -2.22 0.18 -1.69; Si(s) -3.95 -0.67 -0.06; Si(s) -2.23 2.38 -0.94; N(l) 3.62 0.76 -1.02; N(l) 0.85 2.26 -0.57; N(l) -5.46 0.13 0.02"}}, "notes": ["Co(CO)3(NO)* is bound differently on the clean face (no bond to the slab), so the two faces' values are of unlike states.", "The clean face's top is no saddle.", "The two faces' tops are bound in unlike ways, so their difference includes a change of path."], "doubts": ["Some of these results are doubtful; see the notes after them."], "notes_on_the_results": {"doubts": ["Co(CO)3(NO)*, with the layer, moves an atom of the slab by about 1.84 Å, so it doesn't simply lie on the face as that was cut.", "Co(CO)3*, with the layer, moves an atom of the slab by about 1.54 Å, so it doesn't simply lie on the face as that was cut.", "NO*, with the layer, moves an atom of the slab by about 1.23 Å, so it doesn't simply lie on the face as that was cut.", "On a rigid slab the saddle has no imaginary mode, so its lowest one is left out of the rates.", "The top, with the layer, moves an atom of the slab by about 1.55 Å, so it doesn't simply lie on the face as that was cut.", "The layer itself may not last. In rev-vdW-DF2 a structure of it in which one of the slab's atoms left its site lay 0.71 eV lower, and was set aside."]}, "run_times": ["a search for a fragment's layers with the learned potential PET-MAD (126 atoms): 3,873 s on 16 vCPUs (AMD EPYC).", "anneals by molecular dynamics, and relaxations with a learned potential, and not DFT (114 atoms): 159 s on one shared H100.", "relaxations with a learned potential, and not DFT (114 atoms): 2 s on one shared H100.", "rev-vdW-DF2 relaxation of a slab in our DFT code, 5 runs (114 atoms): 102 to 371 s each on 16 vCPUs (AMD EPYC, Intel Xeon).", "rev-vdW-DF2 single point on a slab in our DFT code, with a search for lower electronic states, 4 runs (114 to 123 atoms): 56 to 415 s each on 16 vCPUs (AMD EPYC, Intel Xeon).", "a search for a fragment's poses with the learned potential PET-MAD (117 atoms): 1,436 s on 16 vCPUs (AMD EPYC).", "a search for a step's saddles with the learned potential PET-MAD, 2 runs (117 to 123 atoms): 3,643 to 7,549 s each on 16 vCPUs (AMD EPYC, Intel Xeon).", "a search for a fragment's poses among spectators with the learned potential PET-MAD (123 atoms): 3,718 s on 16 vCPUs (Intel Xeon).", "rev-vdW-DF2 search for a saddle and its ends in our DFT code, with the learned potential PET-MAD choosing the steps (123 atoms): 879 s on 16 vCPUs (AMD EPYC).", "r²SCAN+rVV10 single point on a slab in our DFT code, with a search for lower electronic states, 2 runs (114 to 123 atoms): 145 to 296 s each on 16 vCPUs (AMD EPYC, Intel Xeon).", "optB88-vdW single point on a slab in our DFT code, with a search for lower electronic states, 2 runs (114 to 123 atoms): 48 to 87 s each on 16 vCPUs (AMD EPYC).", "RPBE single point on a slab in our DFT code, with a search for lower electronic states, 2 runs (114 to 123 atoms): 55 to 74 s each on 16 vCPUs (AMD EPYC, Intel Xeon).", "rev-vdW-DF2 force constants of an adsorbate by finite differences in our DFT code, 2 runs (123 atoms): 893 to 1,719 s each on 16 vCPUs (Intel Xeon)."]}